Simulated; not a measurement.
{"material": "amorphous Al₁O₀.₃₃N₀.₇₈ on monolayer WSe₂", "family": "amorphous insulators on monolayer channels", "design": {"channel": "WSe2", "host": "Al", "guest": "Al", "share": 0.3, "nitrogen": 0.7}, "what": "one periodic stack of amorphous Al₁O₀.₃₃N₀.₇₈ and monolayer WSe₂, with two interfaces", "formula": "Al78W12H8N62O28Se24", "method": "A stack is periodic, with one perfect trigonal prismatic sheet of 12 formula units between the two faces of a film of the insulator. The film was melted and quenched alone by the learned potential PET-MAD, with every mass set to 25 u, and four hydrogens on each face, which extra anions balance (two H₂O in an oxide). Restraints kept it within 21 Å, the anions apart, and each hydrogen on an anion near its face. That potential, with D3's dispersion, laid the sheet on the film and set the stack's height. Then r²SCAN+rVV10 relaxed its atoms for up to about eight steps at Γ, and r²SCAN at one other k-point lined up the sheet and the film's middle by the potentials at their atoms. The insulator's edges are medians over 6 cells of the glass alone, which PET-MAD quenched and r²SCAN relaxed. They are from PBE0 with 1/ε∞ of exact exchange, in one snapshot of PET-MAD's zero-point and 300 K vibrations. The sheet is cut from the 2H crystal, as r²SCAN+rVV10 relaxes that. Its edges are the free sheet's in HSE06, each moved as spin–orbit coupling moves r²SCAN's. The code is our DFT code, but for the crystal, the spin–orbit shifts and the glass's ε∞, which are VASP's.", "check_against_measurements": {"summary": "This method failed its check, against 20 barriers for holes by photoemission on MoS₂ and WS₂ of one or more layers. A change of insulator was 1.31 eV off (root mean square), where 0.5 was allowed and predicting no change gives 1.28. The values were 1.0 eV off, and the worst, one each of TiO₂ and ZnO, 2.5 eV. Three changes of channel on silica were 0.95 eV off, against 0.57. Six conduction edges by internal photoemission were from 0.4 eV too low to 1.4 eV too high. These figures are from before hydrogen was tethered to the anions in the melt. The channel's gap, which the barrier for electrons subtracts, is unchecked, as are the density, the permittivity and the bonds.", "properties": {}}, "caveats": ["The barriers rest on the dipoles of the film's faces, which the potential and the assumed amount of hydrogen set, and the standard errors leave that out. The potential feels no long-range field, and nothing keeps a film unpolarised. So a stack's barriers are for the film's middle, between faces whose own can differ by 2 eV. An insulator that is grown on a sheet may meet it quite differently, and its screening of the sheet's gap isn't included.", "A stack has a gap if r²SCAN gives it over 0.3 eV at its one k-point. The others are averaged in, and the mean is unsound if they are the majority.", "By our own rule, a cell is partly crystallised if its cations' strongest Bragg peak is over half a perfect crystal's. Glassy ones have 0.15 to 0.4 of it, and some lie between.", "The hybrid's gaps of these glasses can miss those of real films by about 2 eV either way. Silica's is 9.9 eV against a measured 8.9 (Afanas'ev and Stesmans, 2000).", "The quick quench leaves defects in some films, such as molecules of water, or silicon with under four anions."], "this_stack": {"electron_barrier_ev": 0.75, "hole_barrier_ev": 1.854, "r2scan_gap_at_one_k_point_ev": 1.478}, "mean_of_all_stacks": {"electron_barrier_ev": 0.983, "hole_barrier_ev": 1.617, "percent_with_a_gap": 100.0}, "partly_crystallised": false, "strongest_bragg_peak_of_the_cations": 0.254, "closest_pair_across_without_hydrogen": {"atoms": "Se–Al", "angstrom": 2.93}, "hydrogens_on_no_anion": 0, "oxygens_with_two_or_more_hydrogens": 0, "quench_ps": 14.4, "structure_from_learned_potential": {"lattice_angstrom": [[11.424, 0.0, 0.0], [-5.712, 9.894, 0.0], [0.0, 0.0, 26.965]], "sites_fractional": [["W", 0.1817, 0.7191, 0.0606], ["Se", 0.8479, 0.3843, 0.9985], ["Se", 0.8493, 0.3856, 0.1223], ["W", 0.3476, 0.0509, 0.0609], ["Se", 0.015, 0.7181, 0.9986], ["Se", 0.0149, 0.7182, 0.1222], ["W", 0.1813, 0.2185, 0.0601], ["Se", 0.8492, 0.8855, 0.9987], ["Se", 0.8491, 0.8851, 0.1218], ["W", 0.3482, 0.5529, 0.0597], ["Se", 0.0146, 0.2179, 0.9986], ["Se", 0.0154, 0.2186, 0.1222], ["W", 0.515, 0.8854, 0.0606], ["Se", 0.181, 0.5536, 0.9989], ["Se", 0.1819, 0.5519, 0.1219], ["W", 0.5154, 0.3882, 0.0602], ["Se", 0.1827, 0.0516, 0.9985], ["Se", 0.1815, 0.052, 0.1219], ["W", 0.6826, 0.7182, 0.0602], ["Se", 0.3477, 0.3854, 0.9981], ["Se", 0.348, 0.3872, 0.1211], ["W", 0.8482, 0.0519, 0.0606], ["Se", 0.5162, 0.7197, 0.999], ["Se", 0.5151, 0.7176, 0.1218], ["W", 0.6832, 0.2187, 0.061], ["Se", 0.3487, 0.8853, 0.9989], ["Se", 0.3484, 0.8851, 0.1225], ["W", 0.8487, 0.5516, 0.0602], ["Se", 0.5158, 0.2205, 0.0008], ["Se", 0.5152, 0.2208, 0.1217], ["W", 0.0156, 0.8847, 0.0602], ["Se", 0.6827, 0.5525, 0.9981], ["Se", 0.6822, 0.5515, 0.1216], ["W", 0.0149, 0.3851, 0.0602], ["Se", 0.6815, 0.0519, 0.9989], ["Se", 0.6814, 0.0514, 0.1226], ["N", 0.9714, 0.0599, 0.6723], ["O", 0.8771, 0.0103, 0.4706], ["O", 0.8743, 0.0618, 0.3678], ["N", 0.5162, 0.5053, 0.6951], ["N", 0.3779, 0.493, 0.2805], ["O", 0.8269, 0.759, 0.7146], ["Al", 0.4484, 0.8026, 0.7071], ["O", 0.4762, 0.839, 0.5848], ["Al", 0.0909, 0.8695, 0.3094], ["Al", 0.7613, 0.0396, 0.5082], ["Al", 0.4536, 0.427, 0.3292], ["N", 0.1404, 0.9541, 0.6977], ["O", 0.1681, 0.8327, 0.8844], ["Al", 0.9343, 0.6375, 0.5287], ["Al", 0.2181, 0.4911, 0.6034], ["Al", 0.6379, 0.8624, 0.6089], ["Al", 0.2488, 0.717, 0.3572], ["O", 0.7956, 0.9652, 0.7617], ["Al", 0.304, 0.4359, 0.6969], ["N", 0.2638, 0.533, 0.4529], ["N", 0.9023, 0.3491, 0.605], ["Al", 0.6699, 0.6327, 0.855], ["N", 0.103, 0.2727, 0.4324], ["N", 0.151, 0.1042, 0.5738], ["N", 0.9119, 0.808, 0.3165], ["O", 0.3214, 0.3941, 0.3753], ["N", 0.2935, 0.96, 0.7949], ["O", 0.632, 0.4472, 0.8668], ["Al", 0.4928, 0.2685, 0.8505], ["N", 0.4175, 0.7766, 0.3953], ["Al", 0.2906, 0.2673, 0.7972], ["N", 0.1527, 0.4716, 0.8796], ["Al", 0.9513, 0.328, 0.6681], ["Al", 0.5144, 0.3619, 0.4683], ["Al", 0.5072, 0.1083, 0.482], ["O", 0.3563, 0.4532, 0.5846], ["O", 0.4818, 0.3564, 0.7812], ["Al", 0.8122, 0.0358, 0.7037], ["Al", 0.9418, 0.4191, 0.3581], ["N", 0.3608, 0.0537, 0.5247], ["Al", 0.9861, 0.2454, 0.2767], ["O", 0.5551, 0.6187, 0.4197], ["N", 0.2865, 0.7619, 0.5148], ["Al", 0.1481, 0.1267, 0.6966], ["N", 0.7915, 0.1772, 0.6862], ["Al", 0.513, 0.8231, 0.3303], ["Al", 0.1688, 0.5787, 0.4978], ["N", 0.3444, 0.7384, 0.2983], ["O", 0.1376, 0.2355, 0.2984], ["O", 0.084, 0.7916, 0.5495], ["O", 0.1342, 0.3896, 0.6622], ["O", 0.1993, 0.0155, 0.2786], ["Al", 0.2458, 0.5517, 0.2895], ["N", 0.1346, 0.8056, 0.3667], ["Al", 0.3039, 0.274, 0.5998], ["Al", 0.9767, 0.403, 0.8549], ["Al", 0.2903, 0.7838, 0.5875], ["Al", 0.1774, 0.6063, 0.6789], ["N", 0.6287, 0.8421, 0.679], ["Al", 0.2208, 0.1534, 0.318], ["N", 0.626, 0.2919, 0.4966], ["Al", 0.7764, 0.1505, 0.3525], ["Al", 0.6326, 0.1363, 0.8512], ["O", 0.5068, 0.7536, 0.763], ["O", 0.8349, 0.7192, 0.8755], ["N", 0.8781, 0.2886, 0.3109], ["O", 0.6061, 0.0084, 0.3544], ["N", 0.252, 0.7575, 0.7177], ["N", 0.6272, 0.6903, 0.5988], ["Al", 0.9923, 0.7401, 0.8596], ["N", 0.9723, 0.5132, 0.4991], ["Al", 0.211, 0.3712, 0.4883], ["Al", 0.1601, 0.6524, 0.8786], ["Al", 0.9685, 0.3743, 0.5421], ["N", 0.2295, 0.1086, 0.3806], ["Al", 0.1418, 0.9601, 0.7679], ["N", 0.7929, 0.4845, 0.7778], ["O", 0.5994, 0.1275, 0.6097], ["N", 0.2939, 0.2728, 0.6697], ["N", 0.6417, 0.5541, 0.3305], ["N", 0.4854, 0.1141, 0.889], ["Al", 0.7949, 0.7086, 0.5857], ["N", 0.9415, 0.8561, 0.6126], ["Al", 0.5126, 0.9552, 0.4123], ["Al", 0.4758, 0.8315, 0.5172], ["Al", 0.5364, 0.6484, 0.6596], ["N", 0.8179, 0.5533, 0.5835], ["N", 0.5797, 0.2039, 0.8004], ["Al", 0.6915, 0.4536, 0.3676], ["Al", 0.947, 0.5241, 0.6219], ["Al", 0.4868, 0.3447, 0.6666], ["O", 0.5507, 0.9656, 0.8232], ["N", 0.4806, 0.2895, 0.5983], ["O", 0.1612, 0.1295, 0.7635], ["O", 0.7096, 0.6739, 0.2244], ["N", 0.3555, 0.6145, 0.6694], ["Al", 0.4286, 0.1837, 0.3733], ["N", 0.4754, 0.9947, 0.7084], ["Al", 0.7694, 0.1754, 0.5886], ["O", 0.1295, 0.4062, 0.2459], ["Al", 0.1236, 0.9233, 0.5967], ["N", 0.2789, 0.694, 0.8242], ["Al", 0.9277, 0.1544, 0.4246], ["Al", 0.2338, 0.1111, 0.5106], ["Al", 0.8357, 0.6685, 0.7668], ["Al", 0.6782, 0.7006, 0.3747], ["N", 0.8351, 0.2549, 0.4124], ["N", 0.822, 0.749, 0.4205], ["N", 0.669, 0.8047, 0.3231], ["Al", 0.9337, 0.4688, 0.7523], ["Al", 0.2213, 0.8787, 0.5065], ["N", 0.8891, 0.0609, 0.2629], ["Al", 0.218, 0.9603, 0.4089], ["N", 0.0303, 0.4225, 0.79], ["N", 0.8691, 0.5252, 0.3746], ["Al", 0.3617, 0.155, 0.2476], ["Al", 0.5021, 0.5173, 0.7627], ["Al", 0.1947, 0.4376, 0.395], ["N", 0.5456, 0.706, 0.8729], ["Al", 0.9314, 0.7061, 0.3764], ["N", 0.7855, 0.0124, 0.5789], ["Al", 0.9567, 0.0296, 0.6026], ["N", 0.5394, 0.3462, 0.4018], ["Al", 0.7335, 0.6965, 0.2868], ["Al", 0.9324, 0.882, 0.4664], ["Al", 0.9568, 0.8829, 0.6796], ["Al", 0.4698, 0.7851, 0.8232], ["N", 0.5832, 0.9897, 0.4805], ["N", 0.0219, 0.7768, 0.7906], ["Al", 0.4357, 0.6631, 0.4402], ["N", 0.4129, 0.0435, 0.4177], ["Al", 0.2992, 0.0172, 0.8616], ["Al", 0.8479, 0.9508, 0.3168], ["Al", 0.2445, 0.2478, 0.4162], ["N", 0.1463, 0.4272, 0.54], ["Al", 0.6724, 0.6649, 0.474], ["N", 0.3079, 0.187, 0.8529], ["N", 0.3082, 0.4376, 0.7727], ["Al", 0.2044, 0.7737, 0.7818], ["Al", 0.7981, 0.3205, 0.47], ["N", 0.9814, 0.5038, 0.6889], ["O", 0.5919, 0.2873, 0.6957], ["N", 0.124, 0.9463, 0.4688], ["O", 0.4404, 0.0763, 0.2212], ["N", 0.5346, 0.7135, 0.5018], ["Al", 0.6379, 0.4018, 0.5546], ["N", 0.1385, 0.5219, 0.3512], ["N", 0.5912, 0.5063, 0.513], ["Al", 0.2461, 0.3415, 0.2475], ["Al", 0.79, 0.4577, 0.8498], ["N", 0.8265, 0.2189, 0.5186], ["Al", 0.6187, 0.1445, 0.678], ["O", 0.2973, 0.2434, 0.216], ["Al", 0.2085, 0.5001, 0.8082], ["Al", 0.4361, 0.1023, 0.5886], ["Al", 0.2866, 0.9195, 0.6863], ["N", 0.1525, 0.6199, 0.6109], ["Al", 0.6241, 0.3413, 0.7589], ["N", 0.9703, 0.566, 0.8708], ["N", 0.6666, 0.6511, 0.7882], ["Al", 0.6883, 0.7984, 0.7468], ["O", 0.7943, 0.295, 0.8645], ["N", 0.2915, 0.9373, 0.617], ["N", 0.4122, 0.2475, 0.3088], ["N", 0.3185, 0.2812, 0.4806], ["Al", 0.472, 0.0326, 0.7755], ["Al", 0.5065, 0.581, 0.5501], ["O", 0.8423, 0.7469, 0.516], ["H", 0.826, 0.0222, 0.2334], ["H", 0.4528, 0.5624, 0.2583], ["H", 0.7608, 0.7467, 0.2018], ["H", 0.4234, 0.9922, 0.2357], ["H", 0.1819, 0.4325, 0.9075], ["H", 0.4848, 0.115, 0.9267], ["H", 0.4642, 0.638, 0.8932], ["H", 0.5989, 0.7793, 0.8987]]}, "structure_after_r2scan": {"lattice_angstrom": [[11.424, 0.0, 0.0], [-5.712, 9.894, 0.0], [0.0, 0.0, 26.965]], "sites_fractional": [["W", 0.1471, 0.7766, 0.0544], ["Se", 0.8125, 0.4417, 0.9922], ["Se", 0.8154, 0.4436, 0.1165], ["W", 0.3138, 0.1101, 0.0557], ["Se", 0.9806, 0.7764, 0.9924], ["Se", 0.9803, 0.7755, 0.1165], ["W", 0.1471, 0.2754, 0.0549], ["Se", 0.8144, 0.9429, 0.9927], ["Se", 0.814, 0.9414, 0.1168], ["W", 0.3145, 0.6097, 0.0544], ["Se", 0.9802, 0.2744, 0.9927], ["Se", 0.9811, 0.2774, 0.1168], ["W", 0.481, 0.9436, 0.0556], ["Se", 0.1496, 0.6123, 0.9918], ["Se", 0.147, 0.6092, 0.1159], ["W", 0.4809, 0.4425, 0.0549], ["Se", 0.148, 0.1094, 0.9928], ["Se", 0.1458, 0.1085, 0.1172], ["W", 0.6472, 0.7758, 0.0544], ["Se", 0.3148, 0.4421, 0.9931], ["Se", 0.3141, 0.443, 0.1168], ["W", 0.8149, 0.1092, 0.0553], ["Se", 0.4807, 0.7781, 0.993], ["Se", 0.4807, 0.7754, 0.1169], ["W", 0.648, 0.2762, 0.0551], ["Se", 0.3143, 0.9442, 0.9939], ["Se", 0.3124, 0.9417, 0.1172], ["W", 0.8141, 0.6091, 0.0541], ["Se", 0.4805, 0.2763, 0.9935], ["Se", 0.4819, 0.277, 0.1172], ["W", 0.981, 0.9427, 0.0546], ["Se", 0.647, 0.6087, 0.9924], ["Se", 0.6472, 0.6088, 0.116], ["W", 0.9807, 0.4428, 0.0537], ["Se", 0.6494, 0.1092, 0.9939], ["Se", 0.6485, 0.11, 0.1175], ["N", 0.9768, 0.0445, 0.674], ["O", 0.8842, 0.9977, 0.4715], ["O", 0.8827, 0.0515, 0.3687], ["N", 0.5189, 0.4901, 0.6966], ["N", 0.3866, 0.4848, 0.2809], ["O", 0.8326, 0.7455, 0.7166], ["Al", 0.4528, 0.789, 0.7094], ["O", 0.4817, 0.8248, 0.5859], ["Al", 0.1041, 0.8635, 0.3099], ["Al", 0.7681, 0.0264, 0.5092], ["Al", 0.4623, 0.4182, 0.3288], ["N", 0.146, 0.9394, 0.6994], ["O", 0.1716, 0.8194, 0.8859], ["Al", 0.9406, 0.6245, 0.5299], ["Al", 0.224, 0.4774, 0.6052], ["Al", 0.6432, 0.8491, 0.6108], ["Al", 0.2581, 0.7064, 0.3579], ["O", 0.8012, 0.9508, 0.7636], ["Al", 0.3082, 0.4209, 0.6981], ["N", 0.271, 0.5203, 0.4541], ["N", 0.9073, 0.3351, 0.6065], ["Al", 0.6719, 0.6177, 0.8565], ["N", 0.1121, 0.2606, 0.4328], ["N", 0.1573, 0.0907, 0.5747], ["N", 0.9244, 0.8016, 0.3176], ["O", 0.3305, 0.3832, 0.3759], ["N", 0.2991, 0.9476, 0.7967], ["O", 0.6348, 0.4342, 0.8683], ["Al", 0.4962, 0.2569, 0.8514], ["N", 0.427, 0.7653, 0.3961], ["Al", 0.2928, 0.2539, 0.799], ["N", 0.1549, 0.4558, 0.8814], ["Al", 0.9568, 0.3158, 0.6698], ["Al", 0.5227, 0.3486, 0.4691], ["Al", 0.5136, 0.0949, 0.4833], ["O", 0.3629, 0.4405, 0.5858], ["O", 0.485, 0.3418, 0.7833], ["Al", 0.8225, 0.0266, 0.7068], ["Al", 0.9508, 0.4094, 0.3585], ["N", 0.3671, 0.0392, 0.5262], ["Al", 0.9943, 0.2356, 0.2773], ["O", 0.5639, 0.6086, 0.4204], ["N", 0.2929, 0.748, 0.5161], ["Al", 0.154, 0.1122, 0.6979], ["N", 0.7988, 0.1666, 0.6898], ["Al", 0.522, 0.8126, 0.3306], ["Al", 0.175, 0.565, 0.4989], ["N", 0.3533, 0.728, 0.2991], ["O", 0.1469, 0.2243, 0.298], ["O", 0.0911, 0.7787, 0.5507], ["O", 0.138, 0.3725, 0.6631], ["O", 0.2129, 0.0072, 0.2774], ["Al", 0.254, 0.5424, 0.2899], ["N", 0.1453, 0.7957, 0.367], ["Al", 0.3099, 0.2607, 0.6008], ["Al", 0.9799, 0.3887, 0.8566], ["Al", 0.2952, 0.77, 0.5889], ["Al", 0.1829, 0.5943, 0.6807], ["N", 0.6307, 0.8257, 0.6808], ["Al", 0.2321, 0.1439, 0.3173], ["N", 0.6333, 0.2783, 0.4983], ["Al", 0.7854, 0.1404, 0.3532], ["Al", 0.6364, 0.1249, 0.8538], ["O", 0.5111, 0.7426, 0.7655], ["O", 0.8389, 0.7019, 0.8745], ["N", 0.8854, 0.2784, 0.3114], ["O", 0.6146, 0.9982, 0.3549], ["N", 0.2589, 0.7443, 0.7201], ["N", 0.6325, 0.6768, 0.6004], ["Al", 0.9984, 0.7256, 0.8608], ["N", 0.978, 0.4994, 0.5002], ["Al", 0.2179, 0.3577, 0.489], ["Al", 0.1642, 0.637, 0.8834], ["Al", 0.9749, 0.3615, 0.5436], ["N", 0.2396, 0.0973, 0.3802], ["Al", 0.1468, 0.9456, 0.7696], ["N", 0.7973, 0.472, 0.7798], ["O", 0.6067, 0.114, 0.6117], ["N", 0.2997, 0.2582, 0.6708], ["N", 0.6511, 0.5444, 0.3309], ["N", 0.4899, 0.106, 0.8909], ["Al", 0.8003, 0.6952, 0.5871], ["N", 0.9478, 0.8427, 0.614], ["Al", 0.5212, 0.9443, 0.4129], ["Al", 0.4823, 0.8187, 0.5182], ["Al", 0.5391, 0.6335, 0.6609], ["N", 0.8237, 0.5399, 0.5847], ["N", 0.5839, 0.1905, 0.8022], ["Al", 0.7012, 0.4441, 0.3683], ["Al", 0.9532, 0.5109, 0.623], ["Al", 0.4918, 0.33, 0.668], ["O", 0.5552, 0.9532, 0.8265], ["N", 0.4864, 0.2756, 0.5997], ["O", 0.1661, 0.1152, 0.7647], ["O", 0.7326, 0.671, 0.2244], ["N", 0.3579, 0.5988, 0.6708], ["Al", 0.4388, 0.1735, 0.3732], ["N", 0.4812, 0.9812, 0.7104], ["Al", 0.7758, 0.1622, 0.5892], ["O", 0.137, 0.3969, 0.2469], ["Al", 0.1299, 0.9102, 0.5975], ["N", 0.2833, 0.6807, 0.8278], ["Al", 0.9358, 0.1434, 0.4255], ["Al", 0.2412, 0.0979, 0.5113], ["Al", 0.8404, 0.6561, 0.7693], ["Al", 0.686, 0.6901, 0.3752], ["N", 0.8441, 0.2438, 0.4135], ["N", 0.8294, 0.7359, 0.4213], ["N", 0.6783, 0.7943, 0.3233], ["Al", 0.9391, 0.4574, 0.7542], ["Al", 0.2273, 0.8647, 0.5075], ["N", 0.896, 0.0514, 0.2633], ["Al", 0.2278, 0.9495, 0.4096], ["N", 0.035, 0.4099, 0.7915], ["N", 0.8792, 0.5165, 0.3744], ["Al", 0.3753, 0.155, 0.2459], ["Al", 0.5057, 0.5025, 0.7643], ["Al", 0.2032, 0.4261, 0.3956], ["N", 0.5483, 0.6902, 0.875], ["Al", 0.9414, 0.6974, 0.3763], ["N", 0.7914, 0.9989, 0.5804], ["Al", 0.9621, 0.0154, 0.6042], ["N", 0.5509, 0.334, 0.4027], ["Al", 0.7459, 0.6876, 0.2875], ["Al", 0.9394, 0.8687, 0.4673], ["Al", 0.9625, 0.8683, 0.6813], ["Al", 0.4737, 0.7723, 0.8261], ["N", 0.59, 0.9768, 0.4816], ["N", 0.0281, 0.7628, 0.7919], ["Al", 0.4429, 0.6505, 0.4411], ["N", 0.4219, 0.0332, 0.4187], ["Al", 0.303, 0.0046, 0.8636], ["Al", 0.8571, 0.9411, 0.3173], ["Al", 0.2532, 0.2356, 0.4162], ["N", 0.1527, 0.4139, 0.5412], ["Al", 0.6795, 0.6522, 0.4747], ["N", 0.3111, 0.1737, 0.8544], ["N", 0.3121, 0.424, 0.7743], ["Al", 0.2104, 0.7603, 0.7848], ["Al", 0.8055, 0.3075, 0.4713], ["N", 0.9873, 0.4914, 0.6904], ["O", 0.596, 0.2728, 0.6977], ["N", 0.1316, 0.9335, 0.4694], ["O", 0.464, 0.0948, 0.2143], ["N", 0.5406, 0.7002, 0.5029], ["Al", 0.6449, 0.3889, 0.5558], ["N", 0.1481, 0.5113, 0.3519], ["N", 0.5986, 0.4937, 0.5139], ["Al", 0.2542, 0.3338, 0.2474], ["Al", 0.7947, 0.4465, 0.8523], ["N", 0.8341, 0.2057, 0.5199], ["Al", 0.6255, 0.1313, 0.6803], ["O", 0.3079, 0.2409, 0.2144], ["Al", 0.2127, 0.4873, 0.8105], ["Al", 0.4431, 0.0887, 0.5902], ["Al", 0.2926, 0.906, 0.6883], ["N", 0.1575, 0.6055, 0.6123], ["Al", 0.6288, 0.3282, 0.7608], ["N", 0.9753, 0.552, 0.8722], ["N", 0.6696, 0.6377, 0.7894], ["Al", 0.6905, 0.7849, 0.7482], ["O", 0.7983, 0.2819, 0.8664], ["N", 0.2976, 0.9238, 0.6187], ["N", 0.4227, 0.24, 0.3087], ["N", 0.3264, 0.2678, 0.4811], ["Al", 0.4774, 0.0192, 0.7776], ["Al", 0.5134, 0.568, 0.5511], ["O", 0.8486, 0.7345, 0.5172], ["H", 0.8227, 0.0151, 0.237], ["H", 0.4619, 0.5551, 0.259], ["H", 0.7869, 0.7521, 0.2056], ["H", 0.4743, 0.0228, 0.2279], ["H", 0.1857, 0.4157, 0.9084], ["H", 0.4889, 0.1117, 0.9283], ["H", 0.467, 0.6214, 0.8953], ["H", 0.6019, 0.7631, 0.9009]]}, "definitions": "The barrier for holes is the channel's valence edge less the insulator's, and that for electrons is the insulator's conduction edge less the channel's. By our own rule, the glass's valence edge passes over one filled level for every 20 anions, which in oxides usually puts it 0.2 to 0.7 eV under the highest, and with nitrogen can put it further. Its conduction edge passes over up to as many empty levels that are spread over fewer than ten atoms.", "run_times": ["r²SCAN and HSE06 on the channel in our DFT code, 2 runs (3 to 12 atoms): 24 to 45 s each on 16 vCPUs (AMD EPYC, Intel Xeon).", "melt, quench and vibrations of the glass with PET-MAD, 6 runs (135 atoms): 2,981 to 3,969 s each on 4 vCPUs (AMD EPYC).", "r²SCAN relaxation of the glass in our DFT code, 6 runs (135 atoms): 101 to 313 s each on 16 vCPUs (AMD EPYC, Intel Xeon).", "levels of the glass in our DFT code, once with HSE06 and twice with dielectric-dependent PBE0, 6 runs (135 atoms): 125 to 267 s each on 16 vCPUs (AMD EPYC).", "melt and quench of the film with PET-MAD, 16 runs (176 atoms): 951 to 3,625 s each on 4 vCPUs (AMD EPYC, Intel Xeon).", "relaxation of the sheet on the film with PET-MAD and D3, 16 runs (212 atoms): 195 to 1,194 s each on 4 vCPUs (AMD EPYC, Intel Xeon).", "r²SCAN+rVV10 relaxation of the stack in our DFT code, 16 runs (212 atoms): 58 to 149 s each on 16 vCPUs (AMD EPYC, Intel Xeon)."]}